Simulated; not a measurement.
{"material": "R-3m LiPb(01-12) on Pm-3n V₃Ge(100)", "family": "joints between two conductors", "design": {"substrate": "V3Ge", "film": "LiPb", "fit": 1}, "method": "One abrupt interface between two stoichiometric slabs in vacuum, at 0 K, with the film strained to the substrate. Indices are on the axes of each space group's standard setting. Each crystal was relaxed beforehand in r²SCAN+rVV10 in VASP. The learned potential PET-MAD ranked its faces and endings, and with D3 chose the arrangement, and but for magnetic metals and some other magnets set the film's thinning and inner displacements and each slab's far face, which DFT holds as they are. r²SCAN+rVV10 in our DFT code (PAW, 480 eV, dipole correction) relaxed up to 6 Å on each side of the interface, and the same atoms of each slab alone, for up to three pairs of endings. The values are those of the pair with the highest work of separation less the cost of its two cuts, which is the potential's less what the bare slabs gain in DFT.", "check_against_measurements": {"summary": "The works were compared with published values for 30 pairs. The 6 pairs of solid elements, whose values rest on estimated surface energies, were 0.27 J/m² off (root mean square), but the 24 of a metal on a carbide, nitride or boride, mostly measured as liquid drops and then raised by 28% (the median by which the solid metals' calculated surface energies exceed their liquids' measured surface tensions), were 1.3 J/m² too high on average, and their differences hardly beat predicting none (1.15 against 1.26 J/m²). The work functions of 41 faces, nearly all of elements, were 0.31 eV off, and 0.11 eV too low on average. Works between other compounds, and the distance, are unchecked. About a fifth of the library was added after this comparison: most of its magnets, ordered alloys and semimetals, every crystal of over 24 atoms, and those with Pr, Nd or a noble gas.", "properties": {"work of separation": {"bar": "missed, with an error in a change of 1.18 J/m², against a bar of 0.45 and 1.44 for predicting no change", "least_change_taken_as_resolved": "1.45 J/m²"}, "contact potential": {"bar": "missed, with an error in a change of 0.41 eV, against a bar of 0.30 and 0.82 for predicting no change", "least_change_taken_as_resolved": "0.45 eV"}}}, "warnings": ["V₃Ge is taken to have no magnetic order, and so has no spin here, whether or not r²SCAN would give it a moment.", "Nothing tests how far the two crystals would react in time, or whether this interface could be grown. Other faces, endings or oxygen contents can give very different values."], "substrate": {"formula": "V3Ge", "space_group": "Pm-3n", "lattice_lengths_A": [4.73, 4.73, 4.73], "face": "(100)", "cells_in_the_ending": 1, "outer_planes_before_relaxing": "V₂Ge, V at 1.2 Å, V₂Ge at 2.4 Å", "on_the_relaxed_bare_face": "each element's outermost atom lies at a depth of 0.0 Å for Ge and 0.2 Å for V", "bare_work_function_eV": 4.27}, "film": {"formula": "LiPb", "space_group": "R-3m", "lattice_lengths_A": [4.973, 4.973, 6.115], "face": "(01-12)", "cells_in_the_ending": 1, "outer_planes_before_relaxing": "LiPb, LiPb at 2.5 Å", "on_the_relaxed_bare_face": "each element's outermost atom lies at a depth of 0.0 Å for Li and 0.1 Å for Pb", "note": "The lattice lengths are the unstrained crystal's, and the bare levels the strained film's.", "bare_work_function_eV": 3.9}, "fit": "4 cells of LiPb(01-12) on 3 of V₃Ge(100), with [2-1-10] along [010], in 67.1 Å² and 100 atoms; the film is strained by +0.7% and −4.9% in the plane and +2.3% along its normal", "values": {"work_of_separation_J_per_m2": 2.09, "shortest_distance_across_A": 2.55, "contact_potential_eV": -0.37}, "standard_errors": {"work_of_separation_J_per_m2": 0.07, "contact_potential_eV": 0.26, "shortest_distance_across_A": 0.06}, "definitions": {"work_of_separation_J_per_m2": "The energy to part the interface into two relaxed slabs, with the film still strained.", "shortest_distance_across_A": "The shortest distance between an atom of the substrate and one of the film.", "contact_potential_eV": "The film's work function less the substrate's, on the bare faces that join.", "standard_errors": "Rough allowances for tied endings, a field in a slab, charge in r²SCAN's bands or a semimetal's gap on the k-mesh. They aren't statistical, and leave out the method's own error."}, "search": ["the learned potential PET-MAD, with D3's dispersion, relaxed 32 placings of 2 pairs of endings, and has a work of separation of 2.18 J/m² for this one", "V₃Ge ends, before relaxing and in one cell of its face, in V₂Ge, V at 1.2 Å, V₂Ge at 2.4 Å", "LiPb ends, before relaxing and in one cell of its face, in LiPb, LiPb at 2.5 Å"], "other_endings": ["in the same DFT with V₃Ge ending in V, V₂Ge at 1.2 Å, V at 2.4 Å, which ranks 0.17 J/m² behind: contact potential +0.15 eV and work of separation 1.96 J/m², with a bare work function of 3.75 eV for V₃Ge and Pb–V nearest across (its joined cell's furthest atom, of Pb, moved 0.81 Å)", "another pair of endings ties with the first, in this ranking or in the potential's alone, so its values could have come first"], "bonding": "shortest distance across 2.55 Å (Li–Ge, the film's atom first); contacts within 1.17 times their covalent radii and 0.7 Å of both atoms' shortest: Li–Ge 4.5 per nm² at 2.55–2.60 Å, Pb–V 11.9 per nm² at 2.78–3.18 Å, Li–V 16.4 per nm² at 2.78–3.19 Å", "structure": {"cell_A": [[4.73, 0.0, 0.0], [0.0, 14.189, 0.0], [0.0, 0.0, 36.0]], "symbols": "V V V Ge V V V Ge V V V Ge V V V Ge V V V Ge V V V Ge V V V Ge V V V Ge V V V Ge V V V Ge V V V Ge V V V Ge V V V Ge V V V Ge V V V Ge Li Pb Li Pb Li Pb Li Pb Li Pb Li Pb Li Pb Li Pb Li Pb Li Pb Li Pb Li Pb Li Pb Li Pb Li Pb Li Pb Li Pb Li Pb Li Pb Li Pb", "substrate_atoms": 60, "positions_from_the_learned_potential_A": [[4.72, 2.36, 6.51], [2.36, 1.23, 7.67], [2.36, 3.5, 7.66], [4.73, 14.19, 7.46], [0.0, 2.37, 8.64], [1.19, 0.0, 9.92], [3.55, 0.0, 9.92], [2.37, 2.37, 9.99], [0.0, 2.37, 11.12], [2.37, 1.17, 12.27], [2.36, 3.57, 12.28], [4.73, 14.18, 12.27], [0.0, 2.37, 13.45], [1.19, 14.18, 14.61], [3.54, 14.18, 14.6], [2.36, 2.36, 14.58], [0.0, 2.36, 15.87], [2.36, 1.21, 16.88], [2.36, 3.52, 16.87], [4.72, 0.05, 16.9], [4.72, 7.09, 6.51], [2.36, 5.96, 7.67], [2.36, 8.23, 7.66], [4.73, 4.73, 7.46], [0.0, 7.1, 8.64], [1.19, 4.73, 9.92], [3.55, 4.73, 9.92], [2.37, 7.1, 9.99], [0.0, 7.1, 11.12], [2.37, 5.92, 12.3], [2.36, 8.28, 12.3], [0.0, 4.74, 12.27], [0.0, 7.1, 13.5], [1.19, 4.74, 14.61], [3.54, 4.74, 14.6], [2.37, 7.09, 14.64], [0.0, 7.07, 15.95], [2.35, 5.92, 16.98], [2.38, 8.27, 16.94], [4.72, 4.68, 16.89], [4.72, 11.82, 6.51], [2.36, 10.69, 7.67], [2.36, 12.96, 7.66], [4.73, 9.46, 7.46], [0.0, 11.83, 8.64], [1.19, 9.46, 9.92], [3.55, 9.46, 9.92], [2.37, 11.83, 9.99], [0.0, 11.82, 11.12], [2.36, 10.63, 12.29], [2.36, 13.01, 12.29], [4.73, 9.46, 12.27], [0.0, 11.82, 13.49], [1.2, 9.46, 14.61], [3.54, 9.46, 14.62], [2.37, 11.83, 14.63], [0.0, 11.86, 15.92], [2.38, 10.66, 16.93], [2.35, 13.0, 16.96], [0.01, 9.47, 16.87], [4.7, 5.88, 29.49], [2.33, 7.65, 29.48], [2.34, 5.87, 26.94], [4.7, 7.65, 27.02], [4.7, 5.87, 24.44], [2.34, 7.64, 24.44], [2.34, 5.84, 22.01], [4.7, 7.6, 21.93], [4.7, 6.19, 18.9], [2.33, 7.52, 19.6], [4.7, 9.43, 29.49], [2.33, 11.2, 29.48], [2.34, 9.42, 26.94], [4.7, 11.19, 27.02], [4.7, 9.41, 24.44], [2.34, 11.19, 24.44], [2.34, 9.41, 21.93], [4.7, 11.23, 21.91], [4.68, 9.38, 19.41], [2.34, 11.31, 19.63], [4.7, 12.97, 29.49], [2.33, 0.56, 29.48], [2.34, 12.97, 26.94], [4.7, 0.55, 27.02], [4.7, 12.96, 24.44], [2.34, 0.55, 24.44], [2.34, 13.0, 22.03], [4.71, 0.58, 21.82], [4.7, 12.44, 18.7], [2.34, 0.42, 19.58], [4.7, 2.33, 29.49], [2.33, 4.1, 29.48], [2.34, 2.33, 26.94], [4.7, 4.1, 27.02], [4.7, 2.32, 24.44], [2.34, 4.09, 24.44], [2.35, 2.31, 21.94], [4.71, 4.05, 21.83], [4.72, 2.35, 18.64], [2.34, 4.19, 19.59]], "relaxed_positions_A": [[4.72, 2.36, 6.51], [2.36, 1.23, 7.67], [2.36, 3.5, 7.66], [4.73, 14.19, 7.46], [0.0, 2.37, 8.64], [1.19, 0.0, 9.92], [3.55, 0.0, 9.92], [2.37, 2.37, 9.99], [0.0, 2.37, 11.12], [2.37, 1.17, 12.29], [2.37, 3.56, 12.29], [4.73, 14.19, 12.27], [0.0, 2.37, 13.45], [1.18, 14.19, 14.62], [3.55, 14.19, 14.62], [2.36, 2.36, 14.6], [-0.0, 2.36, 15.91], [2.36, 1.23, 16.92], [2.36, 3.49, 16.92], [4.73, 0.03, 16.91], [4.72, 7.09, 6.51], [2.36, 5.96, 7.67], [2.36, 8.23, 7.66], [4.73, 4.73, 7.46], [0.0, 7.1, 8.64], [1.19, 4.73, 9.92], [3.55, 4.73, 9.92], [2.37, 7.1, 9.99], [0.0, 7.1, 11.12], [2.37, 5.92, 12.3], [2.37, 8.28, 12.3], [0.0, 4.74, 12.28], [0.0, 7.1, 13.49], [1.18, 4.73, 14.62], [3.55, 4.73, 14.62], [2.36, 7.09, 14.67], [-0.0, 7.07, 15.97], [2.36, 5.91, 17.01], [2.37, 8.26, 16.99], [4.73, 4.68, 16.9], [4.72, 11.82, 6.51], [2.36, 10.69, 7.67], [2.36, 12.96, 7.66], [4.73, 9.46, 7.46], [0.0, 11.83, 8.64], [1.19, 9.46, 9.92], [3.55, 9.46, 9.92], [2.37, 11.83, 9.99], [0.0, 11.82, 11.12], [2.37, 10.64, 12.3], [2.37, 13.01, 12.3], [4.73, 9.46, 12.27], [0.0, 11.82, 13.48], [1.18, 9.46, 14.62], [3.55, 9.46, 14.62], [2.36, 11.83, 14.66], [-0.0, 11.85, 15.94], [2.37, 10.66, 16.98], [2.36, 13.01, 17.0], [0.0, 9.47, 16.89], [4.71, 5.88, 29.6], [2.34, 7.65, 29.59], [2.35, 5.87, 27.06], [4.72, 7.65, 27.13], [4.72, 5.87, 24.55], [2.35, 7.64, 24.55], [2.35, 5.83, 22.13], [4.72, 7.63, 21.98], [4.72, 6.38, 18.81], [2.35, 7.53, 19.68], [4.71, 9.43, 29.6], [2.34, 11.2, 29.59], [2.35, 9.42, 27.06], [4.72, 11.19, 27.13], [4.72, 9.41, 24.55], [2.35, 11.19, 24.55], [2.35, 9.41, 22.06], [4.72, 11.2, 21.97], [4.71, 9.39, 19.43], [2.35, 11.31, 19.69], [4.71, 12.97, 29.6], [2.34, 0.56, 29.59], [2.35, 12.97, 27.06], [4.72, 0.55, 27.13], [4.72, 12.96, 24.55], [2.35, 0.55, 24.55], [2.35, 13.01, 22.13], [4.72, 0.58, 21.88], [4.72, 12.32, 18.69], [2.36, 0.37, 19.61], [4.71, 2.33, 29.6], [2.34, 4.1, 29.59], [2.35, 2.33, 27.06], [4.72, 4.1, 27.13], [4.72, 2.32, 24.55], [2.35, 4.09, 24.55], [2.35, 2.32, 22.02], [4.72, 4.06, 21.88], [4.72, 2.35, 18.73], [2.36, 4.26, 19.62]], "largest_force_eV_per_A": 0.043}, "run_times": ["structure search with the learned potential PET-MAD and D3 (100 atoms): 165 s on 16 vCPUs (AMD EPYC).", "r²SCAN+rVV10 relaxation of a slab in our DFT code, 5 runs (40 to 100 atoms): 53 to 535 s each on 16 vCPUs (Intel Xeon).", "r²SCAN+rVV10 single point of a slab in our DFT code, 5 runs (40 to 100 atoms): 38 to 293 s each on 16 vCPUs (Intel Xeon)."]}